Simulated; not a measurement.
{"formula": "Li2Mn3SnO8", "space_group": "Cmc2_1", "property": "electric field gradients and quadrupole couplings", "method": {"name": "r²SCAN+U (U = 1.7 eV on Mn)", "program": "dft", "known_error": "In our tests on 74 crystals, none a known magnet or with a U, 83 quadrupole couplings lay typically 10% from the measured ones, but small ones can be far off, and in four salts with nearly degenerate d orbitals Fe's Mössbauer splittings were mostly 1.6 to 3 times too large."}, "notes": ["The gradients are for atoms at rest. Vzz is the tensor's principal value of largest size. A coupling is the size of eQVzz/h, for the isotope's tabulated quadrupole moment Q (Stone, IAEA, INDC(NDS)-0833, 2021). A site's number counts its element's sites in the structure's order.", "Spin–orbit coupling is left out, which can move the gradients at and beside Sn. In our tests it moved some heavy elements' by next to nothing, and Bi's in Bi₂Se₃ by over half.", "The remaining notes are on the crystal's structure and ground state.", "In our tests on oxides, the gap in r²SCAN with a U missed measured ones by 0.5 eV on average, and was about as often too wide as too narrow.", "r²SCAN+U can choose the wrong magnetic order, or give one to a crystal that really has none."], "caution": "Some of these results are doubtful; see the notes after them.", "values": {"sites": {"Li1": {"Vzz_1e21_V_per_m2": -0.106, "asymmetry": 0.34, "isotope": "7Li", "quadrupole_coupling_size_MHz": 0.102, "highest_NQR_line_MHz": 0.052}, "Li2": {"Vzz_1e21_V_per_m2": 0.114, "asymmetry": 0.51, "isotope": "7Li", "quadrupole_coupling_size_MHz": 0.11, "highest_NQR_line_MHz": 0.057}, "Mn1": {"Vzz_1e21_V_per_m2": 3.27, "asymmetry": 0.28, "Vzz_axis": "towards a neighbouring O", "isotope": "55Mn", "quadrupole_coupling_size_MHz": 26.1, "highest_NQR_line_MHz": 7.7}, "Mn2": {"Vzz_1e21_V_per_m2": 3.55, "asymmetry": 0.89, "isotope": "55Mn", "quadrupole_coupling_size_MHz": 28.4, "highest_NQR_line_MHz": 7.63}, "Sn": {"Vzz_1e21_V_per_m2": 7.96, "asymmetry": 0.33}, "O1": {"Vzz_1e21_V_per_m2": -4.75, "asymmetry": 0.78, "isotope": "17O", "quadrupole_coupling_size_MHz": 2.94, "highest_NQR_line_MHz": 0.806}, "O2": {"Vzz_1e21_V_per_m2": -6.53, "asymmetry": 0.62, "isotope": "17O", "quadrupole_coupling_size_MHz": 4.04, "highest_NQR_line_MHz": 1.14}, "O3": {"Vzz_1e21_V_per_m2": 3.34, "asymmetry": 0.8, "isotope": "17O", "quadrupole_coupling_size_MHz": 2.07, "highest_NQR_line_MHz": 0.565}, "O4": {"Vzz_1e21_V_per_m2": -4.23, "asymmetry": 0.38, "isotope": "17O", "quadrupole_coupling_size_MHz": 2.62, "highest_NQR_line_MHz": 0.765}, "O5": {"Vzz_1e21_V_per_m2": 6.55, "asymmetry": 0.6, "isotope": "17O", "quadrupole_coupling_size_MHz": 4.05, "highest_NQR_line_MHz": 1.15}, "O6": {"Vzz_1e21_V_per_m2": 7.94, "asymmetry": 0.83, "isotope": "17O", "quadrupole_coupling_size_MHz": 4.91, "highest_NQR_line_MHz": 1.34}}}, "structure": {"cell": {"a": 5.736, "b": 10.485, "c": 9.636}, "sites": [["Li", "4a", 0, 0.0118, 0], ["Li", "4a", 0, 0.3473, 0.0944], ["Mn", "4a", 0, 0.1718, 0.7771], ["Mn", "8b", 0.2469, 0.4179, 0.7766], ["Sn", "4a", 0, 0.3156, 0.5012], ["O", "4a", 0, 0.0072, 0.6875], ["O", "4a", 0, 0.1454, 0.3924], ["O", "4a", 0, 0.332, 0.8761], ["O", "4a", 0, 0.4718, 0.6501], ["O", "8b", 0.2222, 0.2403, 0.6529], ["O", "8b", 0.2361, 0.0993, 0.8958]], "relaxed_in": "r²SCAN+U (U = 1.7 eV on Mn)", "starting_structure": "a calculated one from the Alexandria database"}, "ground_state": {"method": "r²SCAN+U", "program": "dft", "energy_above_hull_meV_per_atom": 11, "magnetic_order": "ferrimagnetic", "kind_of_order_is_decided_in_this_method": false}, "notes_on_the_results": {"notes": ["By Löwdin's projections, Mn1's d orbitals hold 4.96 electrons, and dxy + dx²−y² − (dxz + dyz)/2 − dz² is +0.06, with z along the axis of Vzz; Mn2's d orbitals hold 5.04 electrons, and dxy + dx²−y² − (dxz + dyz)/2 − dz² is +0.23, with z along the axis of Vzz. These counts move charge from anions to cations, so they compare only between sites with like neighbours, and to about 0.03 electron. A positive imbalance makes Vzz more positive, but uneven p orbitals, which aren't counted, often outweigh it.", "The gradients are those of the magnetic state, whose order, uneven filling of the orbitals or slight distortion can give a site a gradient or an asymmetry that the structure's symmetry forbids. Where it makes a site's atoms differ, the largest is given. Vzz runs from −3.35 to +3.55 at Mn2 and from +6.32 to +6.55 at O5. An NQR line leaves out the hyperfine field of that order, which would split it.", "Where the asymmetry is near 1, Vzz's sign and axis say little.", "The remaining notes are on the crystal's structure and ground state.", "Learned potentials relaxed some other structures of this formula and put them higher, and DFT didn't calculate them, so one may still be lower.", "The magnetic order is undecided, since the lowest states are too close to rank with confidence.", "The electrons with a U may settle in several states, and this is the lowest that a search found in this cell."]}, "run_times": {"this_property": ["r²SCAN+U single point with electric field gradients (28 atoms, 128 k-points, spin-polarised): 77 s on 16 vCPUs (AMD EPYC).", "r²SCAN+U single point (28 atoms, 128 k-points, spin-polarised): 2.0 min on 16 vCPUs (Intel Xeon).", "Together these used 53 vCPU-minutes."]}}